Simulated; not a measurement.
{"material": "amorphous Hf₄₈Ti₂₂Al₁₅La₁₅ oxide", "family": "amorphous high-κ oxides", "design": {"base": "Hf", "second": "La", "second_percent": 15, "third": "Ti", "third_percent": 22, "fourth": "Al", "fourth_percent": 15, "nitrogen": 0}, "nominal_atomic_percent": {"Al": 5.26, "Hf": 16.84, "La": 5.26, "O": 64.91, "Ti": 7.72}, "method": "One cell of this glass, which learned potentials quenched from the melt and DFT then relaxed. One cell's values scatter about the glass's. Springs kept the hot anions from pairing. So fast a quench leaves more disorder than a real glass has, and the composition may really crystallise or unmix. VASP then calculated the cells in r²SCAN+rVV10 at one k-point, without spin. A cell counts as relaxed if no force is over 0.15 eV/Å. A learned potential proposes how the ions follow a strain or a field, and directions in which it slides are pinned. That can leave one cell's modulus a fifth too high. The moduli are Voigt's averages, an upper bound. Neighbours are counted within 1.32 times the cation's usual distance to its three nearest anions, and their means are over the cations. The mean bond length averages each kind of bond's median. The formation energy is from the elements' crystals and molecules, whose runs had their own cutoff and k-meshes, with no correction. The electrons' responses are plain r²SCAN's. The spectrum is of independent electrons on a finer mesh, with the empty bands raised by HSE06's shift. Tauc's line is fitted where α is 30,000 to 200,000 per cm, and no gap is given where it ends well below the cells' lowest transitions. The index is at 633 nm, from ε∞ in a finite field, with that spectrum's dispersion.", "check_against_measurements": {"summary": "Against measurements on dense films and bulk glasses of oxides and oxynitrides, this method's mean error, and its root-mean-square error in a change, were: density 1% low and 5% (45 cases); Young's modulus 18% low and 21% (29 cases); index 1% high and 3% (34 cases); dielectric constant κ 3% low and 37% (76 cases); Tauc gap 13% low and 23% (31 cases, and 1 with no value). Over amorphous materials of all sorts, they were 1% high and 2% for 50 bond lengths, and 1% high and 13% for 53 coordination numbers. No formation energy or thermal conductivity was compared.", "properties": {"density": {"bar": "met", "least_change_taken_as_resolved": "12%"}, "Young's modulus": {"bar": "missed, with an error in a change of 21% (23% among films), against a bar of 11% and 64% for predicting no change", "least_change_taken_as_resolved": "26%"}, "refractive index": {"bar": "missed, with an error in a change of 4.1% among films, against a bar of 3.5% and 19% for predicting no change", "least_change_taken_as_resolved": "7%"}, "dielectric constant κ": {"bar": "missed, with an error in a change of 37% (45% among films), against a bar of 15% and 90% for predicting no change", "least_change_taken_as_resolved": "57%"}, "Tauc gap": {"bar": "missed, with an error in a change of 23%, against a bar of 9% and 39% for predicting no change", "least_change_taken_as_resolved": "26%"}, "mean bond length": {"bar": "missed, with an error in a change of 2.7% among films, against a bar of 2% and 22% for predicting no change", "least_change_taken_as_resolved": "4%"}, "mean coordination number": {"bar": "missed, with an error in a change of 13% (15% among films), against a bar of 10% and 69% for predicting no change", "least_change_taken_as_resolved": "17%"}}}, "atoms_in_the_cell": {"Al": 6, "Hf": 17, "La": 6, "O": 66, "Ti": 7}, "density_g_per_cm3": 6.892, "youngs_modulus_gpa": 114.067, "mean_coordination": 6.194, "mean_bond_length_angstrom": 2.128, "formation_energy_ev_per_atom": -3.597, "static_dielectric_constant": 17.934, "refractive_index": 2.05, "tauc_gap_ev": 4.568, "bulk_modulus_gpa": 92.819, "shear_modulus_gpa": 44.035, "electronic_dielectric_constant": 4.07, "hse06_gap_between_levels_at_gamma_ev": 4.215, "failures": [], "structure_from_the_learned_potential": {"cubic_cell_side_angstrom": 10.934, "positions_angstrom": {"Al": [[0.277, 3.936, 9.271], [6.719, 8.807, 6.52], [3.619, 0.274, 3.059], [6.067, 6.354, 5.209], [7.438, 3.495, 5.588], [5.562, 2.113, 9.402]], "Hf": [[7.048, 8.169, 0.537], [5.775, 0.79, 5.643], [3.807, 0.045, 7.973], [8.384, 10.51, 3.935], [8.386, 2.662, 9.218], [10.139, 4.527, 3.851], [0.204, 3.078, 1.163], [0.727, 0.812, 8.98], [9.898, 0.115, 0.832], [9.497, 1.317, 6.603], [9.714, 8.964, 8.855], [6.856, 10.454, 9.214], [1.055, 4.09, 6.261], [6.021, 5.176, 10.241], [10.852, 9.291, 5.715], [2.955, 2.032, 0.116], [9.234, 5.701, 0.066]], "La": [[2.925, 7.235, 4.528], [4.628, 4.079, 6.99], [8.826, 6.059, 7.405], [7.494, 2.839, 1.965], [3.006, 3.641, 3.53], [3.696, 9.345, 0.016]], "O": [[8.488, 0.676, 2.279], [0.35, 2.187, 5.867], [7.45, 8.893, 2.706], [8.286, 9.673, 10.574], [8.371, 3.007, 7.007], [2.119, 1.125, 7.581], [5.857, 8.757, 9.906], [0.889, 6.978, 1.698], [1.456, 5.196, 4.601], [10.037, 0.068, 4.981], [8.63, 7.098, 1.42], [9.495, 2.125, 0.075], [10.364, 7.97, 7.143], [5.507, 9.251, 1.424], [9.471, 4.514, 9.191], [5.319, 3.972, 2.228], [10.401, 2.313, 8.383], [5.293, 7.594, 3.876], [7.57, 7.408, 5.484], [2.807, 3.113, 5.844], [1.65, 10.223, 5.685], [2.288, 3.675, 1.186], [4.591, 5.36, 4.684], [6.821, 5.06, 6.24], [7.0, 1.497, 10.276], [10.357, 9.517, 1.999], [10.799, 10.261, 10.072], [5.336, 0.415, 3.601], [0.527, 3.245, 3.13], [4.975, 0.305, 9.677], [9.759, 6.474, 3.571], [5.376, 7.579, 6.594], [3.846, 0.336, 5.919], [0.386, 4.919, 10.877], [2.498, 1.316, 3.849], [0.622, 1.097, 1.265], [7.458, 6.5, 9.94], [2.523, 0.336, 9.88], [10.589, 10.588, 7.514], [1.177, 2.578, 10.088], [0.89, 8.241, 4.199], [6.984, 5.839, 3.521], [1.32, 4.611, 8.093], [7.637, 4.228, 0.152], [7.906, 8.893, 7.895], [10.105, 4.843, 5.898], [8.294, 0.742, 8.272], [8.441, 3.482, 4.129], [2.934, 6.589, 6.846], [3.334, 5.927, 2.357], [5.848, 2.766, 5.288], [7.836, 1.023, 5.344], [9.899, 7.229, 9.714], [9.572, 4.34, 1.791], [4.426, 3.111, 10.301], [5.745, 6.46, 0.976], [6.51, 3.652, 8.863], [3.436, 9.024, 8.457], [5.858, 10.287, 7.325], [3.668, 0.744, 1.395], [3.581, 9.45, 3.195], [6.631, 9.777, 4.969], [4.805, 5.852, 8.769], [5.019, 1.821, 7.703], [9.358, 8.74, 4.314], [2.867, 6.891, 10.671]], "Ti": [[10.753, 7.958, 2.773], [5.251, 5.692, 2.611], [1.998, 1.047, 5.622], [4.06, 7.331, 7.926], [5.477, 9.311, 3.27], [8.105, 7.334, 3.612], [2.071, 5.857, 0.84]]}}, "structure_relaxed_by_dft": {"cubic_cell_side_angstrom": 10.931, "positions_angstrom": {"Al": [[0.277, 3.942, 9.257], [6.715, 8.811, 6.535], [3.593, 0.254, 3.045], [6.074, 6.376, 5.204], [7.434, 3.497, 5.575], [5.554, 2.131, 9.395]], "Hf": [[7.044, 8.173, 0.54], [5.75, 0.798, 5.668], [3.796, 0.041, 7.989], [8.339, 10.518, 3.946], [8.379, 2.678, 9.21], [10.168, 4.514, 3.848], [0.213, 3.074, 1.148], [0.717, 0.824, 8.966], [9.912, 0.104, 0.827], [9.485, 1.323, 6.6], [9.714, 8.976, 8.847], [6.855, 10.467, 9.227], [1.053, 4.079, 6.272], [6.009, 5.167, 10.271], [10.833, 9.292, 5.689], [2.953, 2.019, 0.098], [9.239, 5.712, 0.072]], "La": [[2.901, 7.191, 4.481], [4.636, 4.102, 6.988], [8.82, 6.063, 7.399], [7.538, 2.832, 1.948], [3.022, 3.625, 3.528], [3.683, 9.341, 0.029]], "O": [[8.503, 0.657, 2.278], [0.343, 2.179, 5.857], [7.413, 8.89, 2.718], [8.29, 9.68, 10.588], [8.343, 3.003, 7.01], [2.105, 1.115, 7.573], [5.856, 8.775, 9.916], [0.881, 6.878, 1.739], [1.429, 5.165, 4.581], [9.996, 0.065, 4.987], [8.66, 7.13, 1.456], [9.491, 2.127, 0.084], [10.328, 7.981, 7.127], [5.499, 9.258, 1.421], [9.466, 4.523, 9.195], [5.344, 3.961, 2.182], [10.399, 2.342, 8.368], [5.262, 7.606, 3.913], [7.575, 7.433, 5.483], [2.805, 3.106, 5.853], [1.629, 10.226, 5.66], [2.304, 3.672, 1.175], [4.609, 5.347, 4.669], [6.827, 5.071, 6.222], [6.992, 1.517, 10.27], [10.45, 9.493, 1.939], [10.791, 10.267, 10.054], [5.3, 0.39, 3.617], [0.539, 3.207, 3.109], [4.963, 0.333, 9.683], [9.764, 6.457, 3.608], [5.398, 7.563, 6.621], [3.828, 0.323, 5.934], [0.385, 4.909, 10.86], [2.503, 1.314, 3.846], [0.654, 1.092, 1.222], [7.455, 6.509, 9.985], [2.512, 0.321, 9.864], [10.583, 10.592, 7.5], [1.187, 2.586, 10.067], [0.872, 8.23, 4.194], [6.971, 5.864, 3.53], [1.333, 4.625, 8.093], [7.649, 4.233, 0.147], [7.891, 8.911, 7.912], [10.102, 4.825, 5.912], [8.319, 0.739, 8.295], [8.452, 3.483, 4.126], [2.98, 6.532, 6.811], [3.343, 5.899, 2.358], [5.838, 2.771, 5.28], [7.81, 1.033, 5.352], [9.891, 7.239, 9.717], [9.587, 4.36, 1.794], [4.417, 3.131, 10.291], [5.747, 6.47, 0.996], [6.502, 3.667, 8.861], [3.439, 9.009, 8.447], [5.85, 10.29, 7.343], [3.659, 0.741, 1.388], [3.548, 9.425, 3.147], [6.606, 9.784, 4.994], [4.81, 5.862, 8.796], [5.023, 1.82, 7.693], [9.355, 8.755, 4.253], [2.871, 6.9, 10.714]], "Ti": [[10.75, 7.937, 2.754], [5.26, 5.669, 2.617], [1.996, 1.048, 5.615], [4.063, 7.315, 7.92], [5.457, 9.306, 3.275], [8.128, 7.334, 3.589], [2.078, 5.816, 0.847]]}}, "run_times": ["melt and quench on the learned potential PET-MAD-S 1.6 (with VASP's single points, to correct its pressure), 6 runs (100 to 102 atoms): 7,456 to 8,386 s each on 4 vCPUs (AMD EPYC).", "r²SCAN+rVV10 relaxation in VASP, 6 runs (100 to 102 atoms): 402 to 1,890 s each on 16 vCPUs (AMD EPYC, Intel Xeon).", "r²SCAN response to a field in VASP, 4 runs (100 to 102 atoms): 2,448 to 4,290 s each on 16 vCPUs (AMD EPYC).", "r²SCAN+rVV10 force constants in VASP, 4 runs (100 to 102 atoms): 914 to 1,208 s each on 16 vCPUs (AMD EPYC).", "r²SCAN+rVV10 elastic constants in VASP, 6 runs (100 to 102 atoms): 1,167 to 3,709 s each on 16 vCPUs (AMD EPYC, Intel Xeon).", "HSE06 levels in VASP, 4 runs (100 to 102 atoms): 243 to 619 s each on 16 vCPUs (AMD EPYC).", "r²SCAN optical spectrum in VASP, 4 runs (100 to 102 atoms): 1,079 to 1,253 s each on 16 vCPUs (AMD EPYC).", "r²SCAN response to a field in VASP (again, by damped steps, as the Born charges had missed their sum rule) (100 atoms): 2,214 s on 16 vCPUs (AMD EPYC)."]}